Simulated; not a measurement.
{"material": "amorphous Ge₁₉Te₄₃S₃₈", "nominal_atomic_percent": {"Ge": 19.0, "S": 38.0, "Te": 43.0}, "how_its_cells_were_made": "A learned potential (a NEP) cooled 6 melts of about 100 atoms (starting temperature 1200 K) at 0.7 K/ps, under 0.3 GPa, and another, PET-MAD, annealed them. VASP, in r²SCAN+rVV10 without spin, then relaxed each glass's atoms and volume at 0 K. The melts were cooled under a load, which was chosen to bring six trial glasses near their measured densities. So fast a quench leaves more disorder than a real glass has, and the composition may really crystallise or unmix.", "caution": "Some of these results are doubtful; see the notes after them.", "cell": "Number 4 of 6. One cell's values scatter about the glass's.", "atoms_in_the_cell": {"Ge": 19, "S": 38, "Te": 43}, "structure": {"method": "A learned potential's quench, last relaxed in r²SCAN+rVV10 by our DFT code.", "cubic_cell_side_angstrom": 14.58, "positions_angstrom": {"Ge": [[0.01, 9.93, 5.53], [2.88, 1.9, 3.0], [4.78, 9.38, 2.96], [1.44, 2.09, 6.08], [2.8, 1.49, 9.37], [1.42, 6.08, 10.73], [13.1, 11.89, 2.58], [2.97, 3.33, 12.23], [8.53, 11.26, 7.81], [1.52, 13.55, 2.34], [7.72, 13.81, 5.58], [0.92, 4.64, 3.25], [14.38, 8.23, 8.53], [3.11, 7.46, 8.1], [6.38, 6.61, 7.77], [7.66, 10.8, 4.33], [9.77, 14.55, 8.04], [2.42, 7.51, 4.73], [14.48, 13.32, 5.39]], "S": [[6.59, 1.03, 5.88], [13.86, 9.95, 3.44], [7.94, 9.8, 9.3], [11.17, 11.32, 1.74], [0.06, 12.5, 1.04], [0.11, 3.64, 5.11], [3.48, 6.12, 9.83], [10.02, 12.53, 8.95], [5.47, 10.51, 4.76], [5.03, 8.39, 7.5], [0.79, 6.87, 3.32], [2.23, 9.61, 5.42], [8.39, 9.44, 2.75], [13.61, 8.13, 6.41], [7.76, 12.9, 3.56], [0.89, 1.11, 2.39], [6.8, 12.48, 7.15], [4.44, 1.11, 1.61], [1.78, 3.04, 8.07], [1.77, 12.73, 4.4], [1.8, 9.16, 8.81], [12.78, 13.59, 3.99], [0.97, 4.02, 11.49], [14.03, 11.65, 6.82], [4.3, 2.73, 10.5], [12.86, 9.54, 9.52], [9.2, 10.29, 5.88], [3.91, 0.09, 8.04], [9.93, 14.19, 5.87], [4.36, 7.28, 3.65], [2.31, 6.14, 6.48], [14.44, 6.1, 9.12], [3.05, 4.11, 2.79], [2.92, 10.28, 2.08], [0.04, 0.46, 6.78], [1.28, 7.69, 12.19], [3.32, 1.39, 5.12], [3.65, 5.11, 13.37]], "Te": [[3.97, 13.23, 1.57], [8.63, 6.59, 6.24], [7.46, 6.37, 14.35], [11.51, 3.81, 7.62], [14.14, 4.15, 1.1], [11.87, 0.75, 0.76], [11.73, 3.52, 2.48], [4.47, 9.46, 13.21], [11.39, 7.76, 2.77], [4.53, 11.36, 9.91], [5.44, 4.65, 0.43], [1.19, 0.26, 11.02], [10.05, 10.28, 12.51], [11.88, 5.52, 4.36], [7.08, 12.95, 14.04], [6.79, 3.83, 3.46], [5.46, 4.32, 7.09], [2.43, 8.67, 0.3], [11.03, 6.86, 0.27], [2.77, 12.55, 8.22], [9.13, 0.75, 1.22], [9.29, 4.53, 13.2], [13.78, 6.93, 13.67], [7.2, 6.78, 10.35], [6.56, 9.65, 1.02], [11.08, 12.45, 13.91], [7.55, 3.93, 11.11], [8.29, 3.84, 7.23], [14.17, 10.72, 11.18], [7.8, 6.33, 3.51], [11.05, 4.84, 10.28], [11.99, 13.85, 11.46], [7.4, 1.09, 8.48], [13.11, 9.72, 13.48], [9.97, 7.28, 9.87], [7.54, 11.34, 11.66], [3.38, 11.87, 12.38], [12.32, 1.67, 12.81], [8.44, 1.09, 11.32], [6.03, 0.41, 12.53], [2.44, 1.05, 13.37], [11.75, 1.34, 9.03], [9.05, 2.21, 3.59]]}}, "density": {"method": "The volume that VASP's r²SCAN+rVV10 gave after the learned potential's quench.", "known_error": "It was about 4% under the measured density in 32 chalcogenide glasses and films.", "g_per_cm3": 4.33}, "thermal_conductivity": {"method": "Calculated by the harmonic theory of Allen and Feldman, in r²SCAN+rVV10 without spin, by our plane-wave PAW DFT code. That relaxed the cell's atoms again at its volume, to 0.003 eV/Å, and found its force constants by perturbation theory, at 300 eV and Γ. They were interpolated to 4×4×4 wavevectors. The long-ranged forces of the Born charges are left out in this cell, where the filled and empty levels at that k-point, which may be a defect's, lie within 0.5 eV, and the levels there are smeared by 0.05 eV. A mode's diffusivity sums its couplings to the others by the heat flux, and we gave that sum's delta function a Gaussian's standard deviation of 0.43 meV, which is four spacings of the lower half of the modes. The modes have Bose–Einstein statistics, and the structure is frozen at every temperature. Anharmonicity, the long free paths of sound waves, any electrons' heat and a film's interfaces are left out.", "known_error": "It usually reads low, and it failed its check on changes. For about 35 chalcogenide glasses and films at room temperature, it gave a median of about 0.75 of the measured value, and 0.6 to 1.15 for eight in ten. Most bulk selenides read about 0.7, as did Ge₂Sb₂Te₅, the best-measured film, while one laboratory's films and two Te-rich glasses mostly read high. It followed the changes among bulk Ge–Ga–Se glasses, but among like tellurides it did worse than assuming none. Other temperatures are unchecked, and many such glasses soften or crystallise below 600 K.", "cautions": ["Some of these results are doubtful; see the notes after them."], "at_300_k_w_per_m_k": 0.143, "along_x_y_and_z_at_300_k_w_per_m_k": [0.115, 0.164, 0.15], "by_temperature_w_per_m_k": {"100 K": 0.128, "150 K": 0.136, "200 K": 0.14, "250 K": 0.142, "300 K": 0.143, "400 K": 0.144, "500 K": 0.145, "600 K": 0.145}, "notes_on_the_results": {"cautions": ["In this cell, some interpolated modes away from Γ are imaginary, and are left out."]}}, "notes_on_the_results": {"caution": ["Some or all of this glass's cells have partly unmixed, into domains about as wide as a cell. So the values can depend on the cell's size, and needn't be a uniform glass's. "]}, "run_times": ["r²SCAN+rVV10 relaxation, perturbation theory and Allen–Feldman sums in our DFT code (100 atoms): 933 s on 16 vCPUs (AMD EPYC)."]}